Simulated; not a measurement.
{"formula": "K2Ti2O3Se2", "space_group": "C2/m", "property": "band gap", "method": {"name": "HSE06, without phonons or spin–orbit coupling, but for the values that name the coupling", "program": "dft", "known_error": "In our tests on 25 oxides of early transition metals to which it gave 2 to 4 eV, HSE06 missed the measured gap, mostly an edge of absorption, by 0.4 eV on average, and was usually too wide."}, "notes": ["HSE06's band edges were sought on its k-mesh, at points where the ground state's bands lie at or near their edges, and where its own levels pointed to a narrower gap. So a place that symmetry doesn't fix is usually taken from those bands, and is only rough.", "Coordinates of k are in the reciprocal axes of the conventional cell."], "structure": {"cell": {"a": 11.498, "b": 3.844, "c": 8.314, "beta": 96.51}, "sites": [["K", "4i", 0.4129, 0, 0.6926], ["Ti", "4i", 0.1507, 0, 0.935], ["O", "2a", 0, 0, 0], ["O", "4i", 0.3204, 0, 0.0138], ["Se", "4i", 0.1349, 0, 0.6541]], "relaxed_in": "r²SCAN", "starting_structure": "a calculated one, made by putting other elements into a structure from the Materials Project or the Crystallography Open Database and relaxing it with the learned potential PET-OMat"}, "values": {"band_gap_eV": 2.38, "gap_type": "indirect", "valence_top_at": "zone-boundary point k = (1, 0, −0.5)", "conduction_bottom_at": "zone-boundary point k = (0, 0, 0.5)", "least_direct_gap_eV": 2.54, "least_direct_gap_at": "near k = (0.39, 0, −0.44)", "band_gap_with_spin_orbit_eV": 2.38}, "ground_state": {"method": "r²SCAN", "program": "dft", "energy_above_hull_meV_per_atom": 60, "band_gap_eV": 1.63, "magnetic_order": "none"}, "notes_on_the_results": {"notes": ["Spin–orbit coupling doesn't change the gap in r²SCAN on this structure, and so is taken not to change HSE06's."]}, "run_times": {"this_property": ["HSE06 single point with band energies (9 atoms, 48 k-points, bands at 3 k-points): 12 s on 16 vCPUs (AMD EPYC).", "r²SCAN+SOC single point with band energies (9 atoms, 48 k-points, with a search for the band edges over many further k-points): 21 s on 16 vCPUs (Intel Xeon).", "Together these used 8.8 vCPU-minutes.", "Of these, the runs added for a study of the band edges with spin–orbit coupling (methods run: r²SCAN+SOC) used 5.6 vCPU-minutes.", "A calculation may also rest on runs that weren't added for it."]}}